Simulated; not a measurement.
{"formula": "Mg2Pd4Ga3", "space_group": "C2/m", "property": "Bader charges", "method": {"name": "r²SCAN, with Bader's analysis of the density", "program": "our DFT code", "known_error": "In our tests on over 100 crystals, our DFT code's and VASP's mean charges of an element differed by 0.01 e in the median, and by about 0.3 e at most, in perchlorates, where our DFT code's match a calculation with all the electrons."}, "notes": ["Sites are numbered by element in the order of the structure's list, and are given only where an element's atoms differ by 0.05 e or more.", "A Bader charge is not an oxidation state: in a salt it's usually smaller, and in an alloy it also counts how the atoms share the space.", "Our own script averages the atoms' charges, and gives any maximum of the density on a bond between two like atoms of a non-metal or metalloid to those atoms.", "Electrons between the atoms, as in an electride, count as an atom's unless the density has a maximum there."], "structure": {"cell": {"a": 7.607, "b": 4.486, "c": 8.358, "beta": 100.18}, "sites": [["Mg", "4i", 0.3685, 0, 0.225], ["Pd", "4i", 0.0494, 0, 0.3242], ["Pd", "4i", 0.3162, 0, 0.8985], ["Ga", "2a", 0, 0, 0], ["Ga", "4i", 0.2646, 0, 0.5914]], "relaxed_in": "r²SCAN", "starting_structure": "a calculated one from the Alexandria database"}, "values": {"mean_charges_e": {"Mg": 1.61, "Pd": -0.99, "Ga": 0.24}, "charges_of_unlike_sites_e": {"Pd1": -1.04, "Pd2": -0.94, "Ga1": 0.36, "Ga2": 0.18}, "mean_basin_volumes_Å3": {"Mg": 5.5, "Pd": 20.9, "Ga": 15.2}}, "ground_state": {"method": "r²SCAN", "program": "our DFT code", "energy_above_hull_meV_per_atom": 13, "magnetic_order": "none"}, "run_times": {"this_property": ["Our DFT code, r²SCAN single point with Bader charges (9 atoms, 605 k-points): 13 s on 16 vCPUs (AMD EPYC)."]}}